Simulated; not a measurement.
{"formula": "RbSn2Br5", "space_group": "I4/mcm", "property": "the gap in a hybrid made for molecules, with unscreened exchange at long range", "method": {"name": "a long-range corrected hybrid, starting from the crystal as relaxed in r²SCAN+rVV10", "program": "dft", "settings": {"hybrid": "LC-wPBE"}, "run_in": "LC-ωPBE", "as_run": ["The DFT code calculated the crystal as relaxed in r²SCAN+rVV10, with no atom moved, in LC-ωPBE, which has no exact exchange at short range and 100% at long range, on PBE."], "in_general": "CAM-B3LYP (Yanai et al., 2004) and LC-ωPBE (Vydrov and Scuseria, 2006) lack a crystal's screening. Spin–orbit coupling and zero-point motion are left out. Allowing for those, in our tests CAM-B3LYP's gaps were 1 to 3 eV too wide in semiconductors and main-group oxides, and LC-ωPBE's 4 to 5, reaching 5 and 7 with partly filled d shells. CAM-B3LYP was within about 1 eV in alkali halides and alkaline-earth fluorides. The DFT code gives the levels and the moments. Our own scripts find the band edges, taking levels between the k-mesh's points from a like hybrid of shorter range."}, "notes": ["The DFT code calculated the crystal as relaxed in r²SCAN+rVV10, with no atom moved, in LC-ωPBE, which has no exact exchange at short range and 100% at long range, on PBE."], "values": {"band_gap_by_LC-ωPBE_in_eV": 7.5}, "structure": {"cell": {"a": 8.355, "c": 14.604}, "sites": [["Rb", "4a", 0, 0, 0.25], ["Sn", "8h", 0.1777, 0.6777, 0], ["Br", "4c", 0, 0, 0], ["Br", "16l", 0.1605, 0.6605, 0.364]], "relaxed_in": "r²SCAN+rVV10", "starting_structure": "a calculated one from the Materials Project"}, "notes_on_the_results": {"notes": ["Band gap (LC-ωPBE): 7.50 eV, indirect, from a point near k = (0.3, 0.3, 1) to the zone-boundary point k = (0, 0, 1). The least direct gap is 7.76 eV, at a point near k = (0.04, 0.03, 0.98). r²SCAN+rVV10's own gap is 2.54 eV, and its least direct gap is 2.77 eV. Here k is in the reciprocal axes of the conventional cell."]}, "run_times": {"this_calculation": ["LC-ωPBE single point (16 atoms, 16 k-points): 32 s on 16 vCPUs (AMD EPYC).", "The DFT code, double-range-separated hybrid single point with band energies (16 atoms, 16 k-points, bands at 4 k-points): 64 s on 16 vCPUs (AMD EPYC).", "Together these used 26 vCPU-minutes."]}}